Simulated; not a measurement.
{"formula": "LiCoO2", "space_group": "R-3m", "property": "relaxed structure and ground state", "method": {"name": "r²SCAN+D4", "program": "dft", "in_general": "The crystal is relaxed with density functional theory in a plane-wave PAW code, using r²SCAN+D4, with spin. That is r²SCAN, a meta-GGA functional, with the D4 correction for dispersion forces. DFT starts from a learned potential's guess (PET-MAD or PET-OMat) where that lies near the starting structure, and from the starting structure too where the guess goes far. A few collinear magnetic orders are tried wherever a moment survives, and the relaxation keeps the starting symmetry unless such an order lowers it. All this is at 0 K, for perfectly ordered crystals, without zero-point energy, spin–orbit coupling or a Hubbard U. D4 adds an attraction between pairs of atoms, whose strength goes by their elements, their numbers of neighbours and their estimated charges, and a term for triples. For many elements the pairs' strength can change abruptly with the number of neighbours, which put steps of up to 40 meV per atom in the energies of their measured crystals as we scaled the cells. Such steps turned up with Be, Na, Mg, K, Ca, Cr, Mn, Fe, Co, Ni, Rb, Sr, Tc, Ru, Pd, In, Sn, Cs, Ba, Eu, Re, Os, Tl and Pb, though seldom with some of them. Smaller ones, of up to about 7 meV per atom, also turned up with some of the other elements, most often Mo and W."}, "notes": ["The dispersion term of r²SCAN+D4 can change abruptly with an atom's number of neighbours. As we scaled measured crystals' cells, this put steps of up to 9 meV per atom in the energies of some with Co. We didn't check this crystal or its elements' references for such a step. One could make its cell and energy wrong."], "structure": {"cell": {"a": 2.803, "c": 13.88}, "sites": [["Li", "3a", 0, 0, 0], ["Co", "3b", 0, 0, 0.5], ["O", "6c", 0, 0, 0.2399]], "relaxed_in": "r²SCAN+D4", "starting_structure": "a measured one from the Crystallography Open Database", "before_relaxation": {"space_group": "R-3m", "cell": {"a": 2.815, "c": 14.052}, "sites": [["Li", "3a", 0, 0, 0], ["Co", "3b", 0, 0, 0.5], ["O", "6c", 0, 0, 0.2397]]}}, "values": {"volume_Å3_per_atom": 7.87, "density_g_per_cm3": 5.16, "formation_energy_eV_per_atom": -1.785, "band_gap_eV": 1.92, "least_direct_gap_eV": 1.96, "magnetic_order": "none"}, "measured": ["Measured at 298 K: a = 2.815 Å and c = 14.052 Å (Lin et al., Crystal Growth & Design, 2012; COD 4505482). The relaxed volume is 2.1% smaller. In the measured cell, the relaxed fractional coordinates put every atom within 0.01 Å of its measured place."], "notes_on_the_results": {"notes": ["Relaxed LiCoO₂: space group R-3m, 4 atoms in the primitive cell, 7.87 Å³ per atom, 5.16 g/cm³", "Neighbours: Li has 6 O at 2.07 Å [LiO₆ octahedron, angles 85 to 95°]. Co has 6 O at 1.91 Å [CoO₆ octahedron, angles 86 to 94°]. O has 3 Co at 1.91 Å and 3 Li at 2.07 Å. The shortest Li–Li distance is 2.80 Å, Co–Co 2.80 Å and Li–Co 2.82 Å.", "Formation energy: −1.785 eV per atom, from bcc Li (space group Im-3m), ferromagnetic fcc Co (space group Fm-3m; r²SCAN+D4 puts this form 26 meV per atom lower than hcp Co) and O₂ molecules.", "Magnetism: no moments. No lower state came from starting with parallel or opposed spins.", "Band gap (r²SCAN+D4): 1.92 eV, indirect, from a point near k = (0.19, 0, 1.33) to a point near k = (0.27, 0, 1.13). At their nearest, the two edges' k-points lie 0.22 Å⁻¹ apart. The least direct gap is 1.96 eV, at a point near k = (0.24, 0, 1.14). Here k is in the reciprocal axes of the conventional cell."]}, "run_times": {"this_calculation": ["r²SCAN+D4 single point, 8 runs: from 1 s (4 atoms, 196 k-points, light settings) to 6 s (8 atoms, 256 k-points, spin-polarised, light settings) on 4 vCPUs (Intel Xeon), summing to 33 s.", "r²SCAN+D4 relaxation (4 atoms, 256 k-points, 5 steps): 14 s on 4 vCPUs (Intel Xeon).", "r²SCAN+D4 single point with band energies, 2 runs (4 atoms, 256 k-points): 1 s (bands at 25 k-points) and 3 s (bands at 182 k-points) on 4 vCPUs (Intel Xeon).", "Together these used 3.4 vCPU-minutes."]}}